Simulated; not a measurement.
{"formula": "Cs2AuBr5", "space_group": "I4mm", "property": "spin–orbit splittings at the band edges", "method": {"name": "r²SCAN with spin–orbit coupling", "program": "dft", "known_error": "In our tests on 11 semiconductors with no atom heavier than tellurium, r²SCAN's split-off energies were typically 5% under the measured ones (in Carrier and Wei, arXiv:cond-mat/0403409), while its gaps are usually too narrow, and its spin splittings have had only one test against measurement (Sakano et al., arXiv:1205.3005)."}, "notes": ["The bands, and so the gap, were made self-consistent with spin–orbit coupling, with no atom moved.", "Coordinates of k are in the reciprocal axes of the conventional cell."], "caution": "The crystal's structure or ground state is in some doubt; see the notes after the results.", "values": {"r²SCAN_gap_without_the_coupling_eV": 1.03, "r²SCAN_gap_with_the_coupling_eV": 0.95, "valence_top_at": "near k = (0.04, 0.04, 0)", "conduction_bottom_at": "near k = (0.48, 0.46, 0.48)", "valence_spin_splitting_meV": 8, "valence_spin_splitting_coefficient_α_eV_Å": 0.09, "conduction_spin_splitting_meV": 13}, "structure": {"cell": {"a": 7.593, "c": 10.306}, "sites": [["Cs", "4b", 0, 0.5, 0], ["Au", "2a", 0, 0, 0.2349], ["Br", "2a", 0, 0, 0.9361], ["Br", "8c", 0.2304, 0.2304, 0.2535]], "relaxed_in": "r²SCAN+rVV10", "starting_structure": "a calculated one from the Alexandria database"}, "ground_state": {"method": "r²SCAN+rVV10", "program": "dft", "energy_above_hull_meV_per_atom": 18, "magnetic_order": "none"}, "notes_on_the_results": {"notes": ["Without the coupling, the valence edge at Γ has three levels within 189 meV. With it, the second pair of levels there lies 153 meV lower than the first, and the third 543 meV lower. The closest fit to one threefold level has a split-off energy of 443 meV. That doesn't count as a value, since without the coupling another level lies 678 meV lower, and the coupling here may be strong enough to mingle the two.", "Without the coupling, the conduction edge isn't a threefold level that lies clear of the other bands, so it gets no split-off energy.", "Spins at the valence edge: the band's two branches lie 8.4 meV apart. The edge lies 0.049 Å⁻¹ from Γ, where time reversal makes them meet, and 1.8 meV higher than the band there. Near Γ they part by 2αk, with a linear coefficient α of 0.09 eV Å across [0 0 1] and next to nothing along it. The spins circle round the point at right angles to k, in Rashba's pattern. Their component along any one axis makes up at most 50% of their squared length, with each direction of k weighted by its splitting squared. Rashba's pattern makes up 100% of the spins' squared length, with the same weights.", "Spins at the conduction edge: the band's two branches lie 13 meV apart. The edge is a valley away from the k-points at which time reversal makes them meet, so it has no linear coefficient. Of such points the band comes nearest to the edge at the zone-boundary point k = (0.5, 0.5, 0), 23 meV higher, near which its branches part by 2αk, with α of 0.14 eV Å across [0 0 1] and next to nothing along it.", "The remaining notes are on the crystal's structure and ground state.", "The crystal's relaxation moved far from the starting structure.", "In our tests on compounds of Rh, Ir, Pd, Pt or Au with oxygen or a halogen, so narrow a gap in r²SCAN+rVV10 was typically 45 to 65% narrower than HSE06's, which may itself be too wide."]}, "run_times": {"this_property": ["r²SCAN single point, 2 runs (8 atoms): 8 s (3×3×3 k-mesh) and 11 s (5×5×5 k-mesh) on 4 vCPUs (Intel Xeon).", "r²SCAN single point with band energies, 2 runs (8 atoms, 3×3×3 k-mesh): 14 s (bands at 38 k-points) and 20 s (bands at 34 k-points) on 4 vCPUs (Intel Xeon).", "r²SCAN+SOC single point with band energies (8 atoms, 3×3×3 k-mesh, with a search for the band edges over many further k-points): 24 s on 16 vCPUs (AMD EPYC).", "Together these used 9.9 vCPU-minutes."]}}